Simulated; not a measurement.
{"formula": "Pb4Fe3O8Cl", "space_group": "P4/mmm", "property": "effective masses", "method": {"name": "r²SCAN+U without spin–orbit coupling or phonons, as the bare bands' conductivity masses, averaged over each edge's carriers at 300 K", "program": "The DFT code and BoltzTraP2 26.3.1", "known_error": "We have no test on magnets, whose masses depend strongly on the functional and the U."}, "notes": ["A carrier's mass is the harmonic mean over directions.", "The distance to the next band is the least at one k-point, among the states within 0.1 eV of the edge.", "Spin–orbit coupling on its heavy atoms can change the masses markedly.", "The moments are held in their order, which a real crystal may have lost at 300 K. Another order, even of nearly the same energy, can halve or double a heavy mass.", "Values are capped at 50 mₑ. A heavier mass is only rough, and the interpolation's noise can make it far too light.", "These masses can depend strongly on the U, and with the same U two codes differed by a quarter in one of our tests. Real carriers in such a crystal may hop as small polarons, which are left out.", "The remaining notes are on the crystal's structure and ground state.", "In our tests on oxides, the gap in r²SCAN with a U missed measured ones by 0.5 eV on average, and was about as often too wide as too narrow.", "With spin–orbit coupling a gap in r²SCAN+U is usually too narrow, so it needn't be nearer the real one than the gap without.", "r²SCAN+U can choose the wrong magnetic order, or give one to a crystal that really has none."], "caution": "The crystal's structure or ground state is in some doubt; see the notes after the results.", "structure": {"cell": {"a": 3.926, "c": 15.362}, "sites": [["Pb", "2g", 0, 0, 0.1155], ["Pb", "2g", 0, 0, 0.3781], ["Fe", "1c", 0.5, 0.5, 0], ["Fe", "2h", 0.5, 0.5, 0.2552], ["O", "2f", 0, 0.5, 0], ["O", "2h", 0.5, 0.5, 0.1339], ["O", "4i", 0, 0.5, 0.2871], ["Cl", "1d", 0.5, 0.5, 0.5]], "relaxed_in": "r²SCAN+U (U = 2.5 eV on Fe)", "starting_structure": "a calculated one from the Materials Project"}, "values": {"electron_mass_mₑ": 2.5, "electron_masses_by_direction_mₑ": {"in the ab plane": 2.1, "along c": 4.2}, "electron_density_of_states_mass_mₑ": 2.4, "effective_density_of_conduction_states_at_300_K_per_cm3": 9.5e+19, "distance_to_the_next_conduction_band_of_its_spin_eV": 0.0, "hole_mass_mₑ": 1.0, "hole_masses_by_direction_mₑ": {"in the ab plane": 0.69, "along c": "over 50"}, "hole_density_of_states_mass_mₑ": 2.4, "effective_density_of_valence_states_at_300_K_per_cm3": 9.4e+19, "distance_to_the_next_valence_band_of_its_spin_eV": 0.0}, "ground_state": {"method": "r²SCAN+U", "program": "dft", "energy_above_hull_meV_per_atom": 19, "magnetic_order": "antiferromagnetic"}, "notes_on_the_results": {"notes": ["Holes: 0.69 mₑ in the ab plane and 190 along c, with a harmonic mean of 1.04. Their density-of-states mass, with all bands and valleys, is 2.41 mₑ. Two bands of one spin meet at the edge.", "The magnetic cell is twice as large as the crystal's primitive cell. That folds the bands, so the next band can be the same one, brought from another wavevector.", "The remaining notes are on the crystal's structure and ground state.", "The ground state's band edges weren't searched for again with spin–orbit coupling, so its gap with that may be too wide."]}, "run_times": {"this_property": ["r²SCAN+U single point with band energies, 6 runs (32 atoms, 100 k-points, spin-polarised): from 27 s (bands at 21 k-points) to 5.6 min (bands at 320 k-points) on 16 vCPUs (AMD EPYC), summing to 13 min.", "BoltzTraP2, band interpolation and Boltzmann transport (32 atoms, 32 bands, 304 irreducible k-points): 11 s on 4 vCPUs (AMD EPYC).", "Together these used 3.4 vCPU-hours."]}}